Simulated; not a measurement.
{"fragment": "CH2CHCH2", "formula": "C3H5", "face": "CoSi₂(111)", "about": "Part of a network of reactions for the thermal atomic layer deposition of CoSi2 on itself. The slab was cut from the crystal at rev-vdW-DF2's lattice (a = 5.349 Å), and is 10.7 Å thick, with its lowest 50% of atoms held and Si outermost. In rev-vdW-DF2 it had the lowest surface energy of 18 endings of 9 low-index faces that aren't polar, each in its smallest cell, at chemical potentials midway between those of the film's equilibria with its two neighbouring solids. In rev-vdW-DF2's tests of this slab with Cl, CO and an adatom, a finer k-mesh than the energies' moved an energy of adsorption by up to 0.02 eV (1.6%), a wider cell (where the site was the same) by 0.01 eV (1.2%), and more held layers by 0.09 eV (7.5%), where the percentages are of those energies' mean size.", "method": "Plane-wave PAW DFT. rev-vdW-DF2 made the structures and vibrations, from starts that learned potentials proposed, and r²SCAN+rVV10, optB88-vdW and RPBE are single points on those structures. optB88-vdW is close kin to rev-vdW-DF2, so their agreement shows little, and RPBE has no dispersion, so it binds large fragments too weakly. A star marks what is adsorbed. Each fragment is alone in its cell on a clean face, where a film that grows is crowded and rough. Energies are electronic, with no zero-point energy unless they say so. The slab is Co36Si72, with its lowest 54 atoms held, in a cell of 1.12 nm² by 27.5 Å, with a dipole correction. Its k-mesh is 2×2 shifted for structures and 3×3 shifted for energies, which are extrapolated from a Gaussian smearing of 0.2 eV. Each energy had a search for lower electronic states. rev-vdW-DF2's also tested for a magnet, and the other methods have spin only where it found one. Free molecules and solids were relaxed in rev-vdW-DF2 too, in cells and meshes of their own, and each method has one cutoff for them and the slab. Atoms count as bonded within 1.22 times the sum of their covalent radii plus 0.1 Å, and hollows of different stacking aren't told apart. Wavenumbers are with the slab held still, so by the reduced mass the stretch of a bond to one of its atoms is too low, by up to about half where that atom is much the lighter.", "search": "The learned potential PET-MAD relaxed 112 starts, which were made by docking it at random sites. It then tried 64 changes to the lowest. Another learned potential relaxed 144 more starts. DFT relaxed 4 of the proposed structures.", "known_errors": ["Against 9 binding energies of H, O and small molecules on Ru, Rh and Ir, derived from measurements, the mean absolute error was 0.33 eV (29% of the mean size) in rev-vdW-DF2, 0.49 (43%) in r²SCAN+rVV10, 0.33 (29%) in optB88-vdW and 0.29 (25%) in RPBE. In rev-vdW-DF2, all of them were too strong. RPBE's error is mostly that of NH₃ and two alkanes, which it binds too weakly or not at all. In rev-vdW-DF2, 7 differences between them of over 0.2 eV (0.61 on average) were 25% off, and 100% had the right sign. So rev-vdW-DF2 missed our pass mark (0.2 eV and 25%, with differences under 50% off and 85% right in sign). Trends between faces are barely tested. No measured case had a halogen, a precursor or a large ligand, or was on Mo or a compound.", "A random 75 early fragments were searched again, about three times as hard and from another seed. In rev-vdW-DF2 that found a state over 0.1 eV lower (3% of a mean formation energy) in 6 of them, by at most 0.8 eV. The larger ones among them had had about 50 to 65 starts on PET-MAD, where later ones have 112."], "formation_energy_eV": {"reaction": "3 CH4(g) → CH2CHCH2* + 3.5 H2(g)", "rev-vdW-DF2": 2.45, "r²SCAN+rVV10": 2.48, "optB88-vdW": 2.53, "RPBE": 3.5, "range": "1.05 eV, 38% of their mean size (0.08 eV without RPBE)", "signs": "agree"}, "in_rev-vdW-DF2": {"bonded": "C to 1 Co and 1 Si; C to 1 Co; C to 1 Si", "bonds_to_the_slab_Å": {"C1–Co(s)": [2.15], "C1–Si(s)": [2.21], "C4–Co(s)": [2.11], "C6–Si(s)": [1.91]}, "own_bonds_Å": {"C1–H2": 1.1, "C1–H3": 1.1, "C1–C4": 1.45, "C4–H5": 1.1, "C4–C6": 1.5, "C6–H7": 1.1, "C6–H8": 1.1}, "bader_charge_e": -0.85, "bader_charges_e": {"C1": -0.35, "H2": 0.05, "H3": 0.05, "C4": -0.13, "H5": 0.04, "C6": -0.59, "H7": 0.04, "H8": 0.03}, "work_function_eV": {"clean": 5.15, "with_it": 4.49}, "d_band_centre_of_the_bonded_atoms_when_clean_eV": -1.26, "largest_move_of_a_slab_atom_Å": 0.35, "poses_and_their_eV_above_it_on_the_structures_mesh": [["C to 1 Co and 1 Si; C to 1 Co; C to 1 Si", 0.0], ["C to 1 Si (×2); C to 1 Co", 0.18], ["C to 1 Si (×2)", 0.18], ["C to 1 Si", 0.2]], "structure_Å": "C1 0.00 0.00 1.64; H2 0.73 0.69 2.09; H3 -1.03 0.20 1.95; C4 0.42 -1.38 1.68; H5 -0.32 -2.13 1.98; C6 1.85 -1.78 1.91; H7 1.97 -2.70 2.50; H8 2.47 -0.97 2.32; Co(s) 0.11 -0.84 -0.34; Si(s) 0.12 1.41 -0.05; Si(s) 2.15 -2.02 0.04"}, "run_times": ["a search for a fragment's poses with the learned potential PET-MAD (116 atoms): 885 s on 16 vCPUs (AMD EPYC).", "relaxations with a learned potential, and not DFT (116 atoms): 22 s on one shared H100.", "rev-vdW-DF2 relaxation of a slab, 5 runs (108 to 116 atoms): 32 to 187 s each on 16 vCPUs (AMD EPYC, Intel Xeon).", "rev-vdW-DF2 single point on a slab, with a search for lower electronic states, 3 runs (108 to 116 atoms): 19 to 366 s each on 16 vCPUs (AMD EPYC).", "r²SCAN+rVV10 single point on a slab, with a search for lower electronic states, 2 runs (108 to 116 atoms): 115 to 222 s each on 16 vCPUs (AMD EPYC).", "optB88-vdW single point on a slab, with a search for lower electronic states, 2 runs (108 to 116 atoms): 45 to 75 s each on 16 vCPUs (AMD EPYC).", "RPBE single point on a slab, with a search for lower electronic states, 2 runs (108 to 116 atoms): 34 to 67 s each on 16 vCPUs (AMD EPYC).", "rev-vdW-DF2 force constants of an adsorbate by finite differences in the DFT code, 2 runs (116 atoms): 565 to 599 s each on 16 vCPUs (AMD EPYC)."]}